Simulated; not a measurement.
{"subject": "Diffusion of Si along the Σ13 (510)[001] symmetric tilt boundary of Mo (bcc)", "series": ["Solutes and the host's own atoms diffusing along the Σ13 (510)[001] symmetric tilt boundary of Mo (bcc), in which the moving element changes", "Diffusion of Si along grain boundaries of Mo (bcc), in which the boundary changes", "Diffusion of Si along the Σ13 (510)[001] symmetric tilt boundary of metals, in which the host changes"], "method": "Plane-wave PAW r²SCAN, at a cutoff of 450 eV, with no spin–orbit coupling, zero-point energy, tunnelling or entropy. The periodic cell has 126 sites and one defect, 9.3 Å from its images. Its size is fixed, as are the atoms at its second boundary, 13.2 Å away. The perfect crystal's cell has 128 sites, and meshes that are about as dense. A learned potential proposed the defect's forms and the hops between them, some of several atoms at once, within about 4.5 Å of the boundary. An optimiser of ours then relaxed on r²SCAN's forces the forms that might be lowest, and the forms and saddles of the lowest routes, aiming at 0.03 eV/Å, on 6 k-points and with a Gaussian smearing of 0.25 eV. Those runs had no spin. It passed by those of the host's hops that the potential, corrected by the case's DFT results, put about 0.3 eV or more under their route's top. For some lesser hop it found only a path that stays under the route's top, and no saddle. Hops in which atoms pass from site to site in a ring round the cell were left out. Each relaxed hop was traced from end to end, in steps that move no atom by more than about 1 Å, so a short one may have no points but its ends and its top. No frequencies were calculated. Each energy is a single point on 30 k-points, with a search for lower electronic states, extrapolated from a smearing of 0.15 eV. There the program solves a few k-points and interpolates to the rest, and the search's trials take a coarser mesh. The other methods are such single points on r²SCAN's deciding structures, on 30 k-points, scaled to their own volume of Mo: PBEsol (300 eV, lengths × 0.9932) and RPBE (300 eV, lengths × 1.008). Lengths, charges and moments are r²SCAN's. A route is a chain of hops that carries Si on without end, at least partly along the named direction, and its migration barrier is its highest point over that defect's lowest form. A guest and its vacancy or extra atom travel together, within about half the cell's width, so routes on which they part are left out. Each activation energy counts from the lowest state in its own cell, so where the boundary binds the mover it can have a higher one than the crystal and still carry more. An activation energy adds the cost of forming that defect from the lowest state of Si in the same cell, with the host's atoms taken from or given to the perfect crystal.", "known_errors": "In random cases without a gap, a second search, twice as hard and on another potential, changed the easiest direction's value by 0.03 eV on average (2% of the mean value), and by over 0.1 eV in 4 of 32, and the other direction's by 0.02 eV on average (1% of the mean value), and by over 0.1 eV in 3 of 32. In tests, mostly of metals' grain boundaries, a new search in a cell of about twice the area changed the easiest direction's value by 0.15 eV on average (8% of the mean value), and by over 0.1 eV in 7 of 12, and the other direction's by 0.13 eV on average (6% of the mean value), and by over 0.1 eV in 3 of 11. One ordered boundary or interface at 0 K isn't a real one, which is more disordered and has many routes.", "lab_check": "This sort missed its lab check, of activation energies in metals. Differences between guests in one metal were off by 0.41 eV, or 148% of their measured size. Differences between metals' self-diffusion were off by 0.50 eV, or 54% of their measured size. Most guests' measurements are of the triple product, which includes segregation, and were compared with the route's top over the guest in the perfect crystal. The median of three of our higher-energy boundaries stood for a polycrystal. Each was taken in its easiest direction, though a real polycrystal needs the harder ones too.", "clean_boundary": {"method": "r²SCAN", "crystal": "bcc", "sigma": 13, "disorientation_deg": 22.62, "energy_J_m2": 1.951, "excess_volume_A": 0.21, "work_of_separation_J_m2": 4.9, "roomiest_hole_radius_A": 2.31, "roomiest_hole_radius_in_the_bulk_A": 1.76, "repeat_in_coincidence_cells": 1, "found_by": "A search of 3,068 trials on interatomic potentials, ranked by the learned PET-MAD, varied the grains' slide, the boundary's number of atoms and its repeat, at the crystal's composition. r²SCAN relaxed the lowest candidates, and this is the lowest of those that ended soundly, or the simplest that ties with it."}, "doubts": ["Some of these results are doubtful; see the notes after them."], "in_the_perfect_crystal": [{"defect": "Si on a site", "searched": {"PET-MAD": {"starts": 5, "forms": 1}, "r²SCAN": {"forms": 1}}, "forms": [{"form": "A", "Si": {"neighbours_A": {"Mo": [2.73, 2.74, 2.74, 2.74, 2.74, 2.74, 2.74, 2.74, 3.11, 3.11, 3.11, 3.11, 3.11, 3.11]}, "next_atom_beyond_those_A": 4.46, "Voronoi_volume_A3": 15.6, "from_the_nearest_Mo_site_A": 0.0, "Bader_charge_e": -0.56}, "over_the_lowest_form_eV": {"r²SCAN": 0.0}}], "lowest_form_over_the_lowest_state_of_Si_here_eV": {"r²SCAN": 0.0, "PBEsol": 0.0, "RPBE": 0.0}}, {"defect": "Si in place of Mo, with one Mo vacancy", "searched": {"PET-MAD": {"starts": 25, "forms": 6, "paths": 15}, "r²SCAN": {"forms": 2, "paths": 2}}, "forms": [{"form": "A", "Si": {"neighbours_A": {"Mo": [2.7, 2.7, 2.7, 2.76, 2.76, 2.76, 2.83, 3.02, 3.02, 3.02, 3.18, 3.18, 3.18]}, "next_atom_beyond_those_A": 4.35, "Voronoi_volume_A3": 17.2, "from_the_nearest_Mo_site_A": 0.11, "Bader_charge_e": -0.55}, "emptiest_Mo_site_before_it_was_emptied": {"neighbours_A": {"Mo": [2.73, 2.73, 2.73, 2.73, 2.73, 2.73, 2.73, 2.73, 3.15, 3.15, 3.15, 3.15, 3.15, 3.15]}, "next_atom_beyond_those_A": 4.46, "Voronoi_volume_A3": 15.6}, "nearest_atom_to_that_site_now_A": 2.62, "Si_to_that_A": 2.62, "over_the_lowest_form_eV": {"r²SCAN": 0.0}}, {"form": "B", "Si": {"neighbours_A": {"Mo": [2.72, 2.72, 2.72, 2.72, 2.74, 2.74, 2.74, 2.74, 3.1, 3.1, 3.1, 3.1, 3.13]}, "next_atom_beyond_those_A": 4.42, "Voronoi_volume_A3": 15.8, "from_the_nearest_Mo_site_A": 0.01, "Bader_charge_e": -0.62}, "emptiest_Mo_site_before_it_was_emptied": {"neighbours_A": {"Mo": [2.73, 2.73, 2.73, 2.73, 2.73, 2.73, 2.73, 2.73, 3.15, 3.15, 3.15, 3.15, 3.15, 3.15]}, "next_atom_beyond_those_A": 4.46, "Voronoi_volume_A3": 15.6}, "nearest_atom_to_that_site_now_A": 2.71, "Si_to_that_A": 3.14, "over_the_lowest_form_eV": {"r²SCAN": 0.19}}], "lowest_form_over_the_lowest_state_of_Si_here_eV": {"r²SCAN": 2.87, "PBEsol": 2.83, "RPBE": 2.6}, "main_hops": [{"hop": 1, "between_forms": ["A", "A"], "atoms_that_move_A": [["Si", 2.51]], "Si_at_the_top": {"neighbours_A": {"Mo": [2.61, 2.61, 2.61, 2.61, 2.61, 2.61]}, "next_atom_beyond_those_A": 3.41, "Voronoi_volume_A3": 18.9, "Bader_charge_e": -0.37}, "top_over_its_two_ends_eV": {"r²SCAN": [0.58, 0.58]}, "top_over_the_lowest_form_eV": {"r²SCAN": 0.58}}, {"hop": 2, "between_forms": ["A", "B"], "atoms_that_move_A": [["Mo", 2.66]], "Mo_at_the_top": {"neighbours_A": {"Mo": [2.62, 2.62, 2.69, 2.72, 2.72], "Si": [2.66]}, "next_atom_beyond_those_A": 3.2, "Voronoi_volume_A3": 19.2, "Bader_charge_e": 0.17}, "top_over_its_two_ends_eV": {"r²SCAN": [1.37, 1.17]}, "top_over_the_lowest_form_eV": {"r²SCAN": 1.37}}], "lowest_route_in_any_direction": {"hops_in_a_repeat": 5, "repeat_A": 2.74, "highest_hop": 2, "migration_barrier_eV": {"r²SCAN": 1.37, "PBEsol": 1.24, "RPBE": 1.19}}}, {"defect": "Si as an interstitial, or on a site beside an interstitial Mo atom", "not_calculated": "The learned potential put this defect's forms, and any routes that it found, over 1 eV above another's."}], "at_the_boundary": [{"defect": "Si on a site", "searched": {"PET-MAD": {"starts": 24, "forms": 8}, "r²SCAN": {"forms": 2}}, "forms": [{"form": "A", "Si": {"height_A": 1.4, "neighbours_A": {"Mo": [2.52, 2.55, 2.55, 2.63, 2.64, 2.66, 2.66, 2.77, 3.04, 3.15, 3.16]}, "next_atom_beyond_those_A": 3.6, "Voronoi_volume_A3": 15.0, "from_the_nearest_Mo_site_A": 0.21, "Bader_charge_e": -0.61}, "over_the_lowest_form_eV": {"r²SCAN": 0.0}}], "lowest_form_over_the_lowest_state_of_Si_here_eV": {"PBEsol": 0.0}}, {"defect": "Si in place of Mo, with one Mo vacancy", "searched": {"PET-MAD": {"starts": 168, "forms": 162, "paths": 527}, "r²SCAN": {"forms": 14, "paths": 12, "further_tops_looked_at": 15}}, "forms": [{"form": "A", "Si": {"height_A": 1.49, "neighbours_A": {"Mo": [2.48, 2.51, 2.53, 2.54, 2.56, 2.58, 2.58, 2.67, 2.98, 3.07]}, "next_atom_beyond_those_A": 3.8, "Voronoi_volume_A3": 13.8, "from_the_nearest_Mo_site_A": 0.36, "Bader_charge_e": -0.68}, "emptiest_Mo_site_before_it_was_emptied": {"height_A": 1.27, "neighbours_A": {"Mo": [2.54, 2.6, 2.6, 2.67, 2.67, 2.73, 2.73, 2.96, 3.15, 3.15, 3.22, 3.3]}, "next_atom_beyond_those_A": 4.05, "Voronoi_volume_A3": 16.1}, "nearest_atom_to_that_site_now_A": 2.15, "Si_to_that_A": 3.26, "host_atoms_well_off_their_sites": 1, "over_the_lowest_form_eV": {"r²SCAN": 0.0}}, {"form": "B", "Si": {"height_A": 0.04, "neighbours_A": {"Mo": [2.6, 2.6, 2.63, 2.63, 2.64, 2.65, 2.73, 2.84, 2.89, 3.09, 3.13, 3.16]}, "next_atom_beyond_those_A": 4.17, "Voronoi_volume_A3": 15.2, "from_the_nearest_Mo_site_A": 0.05, "Bader_charge_e": -0.59}, "emptiest_Mo_site_before_it_was_emptied": {"height_A": 1.27, "neighbours_A": {"Mo": [2.54, 2.6, 2.6, 2.67, 2.67, 2.73, 2.73, 2.96, 3.15, 3.15, 3.22, 3.3]}, "next_atom_beyond_those_A": 4.05, "Voronoi_volume_A3": 16.1}, "nearest_atom_to_that_site_now_A": 2.15, "Si_to_that_A": 2.7, "over_the_lowest_form_eV": {"r²SCAN": 0.61}}, {"form": "C", "Si": {"height_A": 1.41, "neighbours_A": {"Mo": [2.48, 2.52, 2.53, 2.56, 2.59, 2.67, 2.74, 2.81, 2.97]}, "next_atom_beyond_those_A": 3.34, "Voronoi_volume_A3": 15.3, "from_the_nearest_Mo_site_A": 0.28, "Bader_charge_e": -0.63}, "emptiest_Mo_site_before_it_was_emptied": {"height_A": 0.0, "neighbours_A": {"Mo": [2.63, 2.63, 2.63, 2.63, 2.73, 2.73, 2.73, 2.73, 3.02, 3.02, 3.15, 3.15, 3.15]}, "next_atom_beyond_those_A": 4.29, "Voronoi_volume_A3": 15.0}, "nearest_atom_to_that_site_now_A": 2.28, "Si_to_that_A": 2.68, "over_the_lowest_form_eV": {"r²SCAN": 1.26}}, {"form": "D", "Si": {"height_A": 3.5, "neighbours_A": {"Mo": [2.69, 2.69, 2.7, 2.71, 2.72, 2.73, 2.76, 3.04, 3.06, 3.07, 3.11, 3.23]}, "next_atom_beyond_those_A": 3.68, "Voronoi_volume_A3": 16.7, "from_the_nearest_Mo_site_A": 0.06, "Bader_charge_e": -0.55}, "emptiest_Mo_site_before_it_was_emptied": {"height_A": 1.27, "neighbours_A": {"Mo": [2.54, 2.6, 2.6, 2.67, 2.67, 2.73, 2.73, 2.96, 3.15, 3.15, 3.22, 3.3]}, "next_atom_beyond_those_A": 4.05, "Voronoi_volume_A3": 16.1}, "nearest_atom_to_that_site_now_A": 1.94, "Si_to_that_A": 5.21, "host_atoms_well_off_their_sites": 1, "over_the_lowest_form_eV": {"r²SCAN": 1.91}}, {"form": "E", "Si": {"height_A": 0.05, "neighbours_A": {"Mo": [2.62, 2.62, 2.63, 2.63, 2.7, 2.7, 2.73, 2.75, 2.89, 2.94, 3.09, 3.14, 3.15]}, "next_atom_beyond_those_A": 4.28, "Voronoi_volume_A3": 14.7, "from_the_nearest_Mo_site_A": 0.07, "Bader_charge_e": -0.55}, "emptiest_Mo_site_before_it_was_emptied": {"height_A": 2.19, "neighbours_A": {"Mo": [2.6, 2.6, 2.69, 2.69, 2.84, 2.84, 2.95, 2.95, 3.04, 3.15, 3.15, 3.19, 3.26]}, "next_atom_beyond_those_A": 4.23, "Voronoi_volume_A3": 16.5}, "nearest_atom_to_that_site_now_A": 2.36, "Si_to_that_A": 4.22, "over_the_lowest_form_eV": {"r²SCAN": 1.97}}, {"form": "F", "Si": {"height_A": 1.65, "neighbours_A": {"Mo": [2.61, 2.65, 2.72, 2.77, 2.84, 2.86, 2.91, 2.91, 3.03, 3.15, 3.21, 3.21, 3.4]}, "next_atom_beyond_those_A": 4.2, "Voronoi_volume_A3": 17.6, "from_the_nearest_Mo_site_A": 0.15, "Bader_charge_e": -0.55}, "emptiest_Mo_site_before_it_was_emptied": {"height_A": 3.46, "neighbours_A": {"Mo": [2.69, 2.69, 2.71, 2.71, 2.74, 2.74, 2.75, 2.75]}, "next_atom_beyond_those_A": 3.12, "Voronoi_volume_A3": 15.7}, "nearest_atom_to_that_site_now_A": 2.59, "Si_to_that_A": 2.59, "over_the_lowest_form_eV": {"r²SCAN": 2.84}}, {"form": "G", "Si": {"height_A": 3.51, "neighbours_A": {"Mo": [2.7, 2.7, 2.7, 2.7, 2.72, 2.74, 2.76, 2.99, 3.07, 3.11, 3.13, 3.18]}, "next_atom_beyond_those_A": 3.79, "Voronoi_volume_A3": 17.3, "from_the_nearest_Mo_site_A": 0.13, "Bader_charge_e": -0.56}, "emptiest_Mo_site_before_it_was_emptied": {"height_A": 1.61, "neighbours_A": {"Mo": [2.63, 2.63, 2.71, 2.71, 2.81, 2.81, 2.87, 2.87, 3.04, 3.15, 3.15, 3.2, 3.21, 3.22]}, "next_atom_beyond_those_A": 4.3, "Voronoi_volume_A3": 16.0}, "nearest_atom_to_that_site_now_A": 2.49, "Si_to_that_A": 2.66, "over_the_lowest_form_eV": {"r²SCAN": 3.08}}], "main_hops": [{"hop": 1, "between_forms": ["C", "B"], "atoms_that_move_A": [["Si", 2.64]], "Si_at_the_top": {"height_A": 0.86, "neighbours_A": {"Mo": [2.4, 2.41, 2.62, 2.65, 2.7, 2.94, 3.03, 3.08]}, "next_atom_beyond_those_A": 3.42, "Voronoi_volume_A3": 17.7, "Bader_charge_e": -0.36}, "top_over_its_two_ends_eV": {"r²SCAN": [0.65, 1.29]}, "top_over_the_lowest_form_eV": {"r²SCAN": 1.91}}, {"hop": 2, "between_forms": ["B", "E"], "atoms_that_move_A": [["Mo", 2.26]], "Mo_at_the_top": {"height_A": 1.33, "neighbours_A": {"Mo": [2.49, 2.57, 2.63, 2.8, 2.82, 2.86, 2.9], "Si": [2.73]}, "next_atom_beyond_those_A": 3.28, "Voronoi_volume_A3": 18.2, "Bader_charge_e": 0.03}, "top": "Its higher end, as no barrier was found between the two.", "top_over_its_two_ends_eV": {"r²SCAN": [1.36, 0.0]}, "top_over_the_lowest_form_eV": {"r²SCAN": 1.97}}, {"hop": 3, "between_forms": ["G", "F"], "atoms_that_move_A": [["Si", 2.54]], "Si_at_the_top": {"height_A": 2.55, "neighbours_A": {"Mo": [2.53, 2.54, 2.66, 2.68, 2.74, 2.96, 3.02]}, "next_atom_beyond_those_A": 3.2, "Voronoi_volume_A3": 19.2, "Bader_charge_e": -0.38}, "top_over_its_two_ends_eV": {"r²SCAN": [0.43, 0.67]}, "top_over_the_lowest_form_eV": {"r²SCAN": 3.51}}, {"hop": 4, "between_forms": ["one that isn't listed", "one that isn't listed"], "atoms_that_move_A": [["Mo", 2.82], ["Mo", 1.91]], "Mo_at_the_top": {"height_A": 1.78, "neighbours_A": {"Mo": [2.51, 2.55, 2.55, 2.57]}, "next_atom_beyond_those_A": 2.91, "Voronoi_volume_A3": 18.2, "Bader_charge_e": -0.01}, "top_over_the_lowest_form_eV": {"r²SCAN": 3.62}}, {"hop": 5, "between_forms": ["G", "D"], "atoms_that_move_A": [["Mo", 2.81], ["Mo", 2.01]], "Mo_at_the_top": {"height_A": 2.01, "neighbours_A": {"Si": [2.46], "Mo": [2.52, 2.54, 2.6]}, "next_atom_beyond_those_A": 3.09, "Voronoi_volume_A3": 19.1, "Bader_charge_e": 0.09}, "top_over_its_two_ends_eV": {"r²SCAN": [0.59, 1.76]}, "top_over_the_lowest_form_eV": {"r²SCAN": 3.67}}], "lowest_route_along_[001]": {"highest_hop": 2, "migration_barrier_eV": {"r²SCAN": 1.97, "PBEsol": 1.88, "RPBE": 1.81}}, "lowest_route_along_[1-50]": {"highest_hop": 5, "migration_barrier_eV": {"r²SCAN": 3.67, "PBEsol": 3.52, "RPBE": 3.34}}}, {"defect": "Si as an interstitial, or on a site beside an interstitial Mo atom", "searched": {"PET-MAD": {"starts": 171, "forms": 36, "paths": 799}, "r²SCAN": {"forms": 9, "paths": 7, "further_tops_looked_at": 27}}, "forms": [{"form": "A", "Si": {"height_A": 0.0, "neighbours_A": {"Mo": [2.47, 2.47, 2.47, 2.47, 2.48, 2.48, 2.48, 2.48, 3.01]}, "next_atom_beyond_those_A": 3.93, "Voronoi_volume_A3": 12.6, "from_the_nearest_Mo_site_A": 2.28, "Bader_charge_e": -0.72}, "over_the_lowest_form_eV": {"r²SCAN": 0.0}}, {"form": "B", "Si": {"height_A": 1.46, "neighbours_A": {"Mo": [2.46, 2.5, 2.58, 2.62, 2.62, 2.63, 2.69, 2.85, 2.9, 2.94, 2.98]}, "next_atom_beyond_those_A": 3.41, "Voronoi_volume_A3": 14.2, "from_the_nearest_Mo_site_A": 0.36, "Bader_charge_e": -0.55}, "Mo_atom_farthest_off_a_site": {"height_A": 0.27, "neighbours_A": {"Mo": [2.37, 2.51, 2.52, 2.6, 2.68, 2.73, 2.73], "Si": [2.5]}, "next_atom_beyond_those_A": 3.16, "Voronoi_volume_A3": 14.4, "from_the_nearest_Mo_site_A": 1.99}, "Si_to_that_A": 2.5, "host_atoms_well_off_their_sites": 1, "over_the_lowest_form_eV": {"r²SCAN": 1.35}}, {"form": "C", "Si": {"height_A": 0.0, "neighbours_A": {"Mo": [2.39, 2.5, 2.5, 2.66, 2.79, 2.86, 2.86, 2.96, 2.97]}, "next_atom_beyond_those_A": 3.61, "Voronoi_volume_A3": 15.9, "from_the_nearest_Mo_site_A": 0.74, "Bader_charge_e": -0.54}, "Mo_atom_farthest_off_a_site": {"height_A": 0.0, "neighbours_A": {"Si": [2.39], "Mo": [2.52, 2.52, 2.56, 2.72, 2.73, 2.99, 2.99]}, "next_atom_beyond_those_A": 3.28, "Voronoi_volume_A3": 15.6, "from_the_nearest_Mo_site_A": 1.66}, "Si_to_that_A": 2.39, "host_atoms_well_off_their_sites": 1, "over_the_lowest_form_eV": {"r²SCAN": 1.56}}, {"form": "D", "Si": {"height_A": 2.07, "neighbours_A": {"Mo": [2.4, 2.45, 2.48, 2.58, 2.66, 2.68, 2.74, 2.74, 2.94]}, "next_atom_beyond_those_A": 3.16, "Voronoi_volume_A3": 14.0, "from_the_nearest_Mo_site_A": 0.66, "Bader_charge_e": -0.54}, "Mo_atom_farthest_off_a_site": {"height_A": 0.64, "neighbours_A": {"Si": [2.4], "Mo": [2.43, 2.51, 2.53, 2.72, 2.93]}, "next_atom_beyond_those_A": 3.1, "Voronoi_volume_A3": 16.1, "from_the_nearest_Mo_site_A": 1.38}, "Si_to_that_A": 2.4, "host_atoms_well_off_their_sites": 2, "over_the_lowest_form_eV": {"r²SCAN": 2.44}}], "lowest_form_over_the_lowest_state_of_Si_here_eV": {"r²SCAN": 0.0, "RPBE": 0.0}, "main_hops": [{"hop": 1, "between_forms": ["A", "B"], "atoms_that_move_A": [["Si", 2.56], ["Mo", 2.21]], "Si_at_the_top": {"height_A": 0.81, "neighbours_A": {"Mo": [2.4, 2.43, 2.45, 2.46, 2.46, 2.65]}, "next_atom_beyond_those_A": 2.94, "Voronoi_volume_A3": 15.3, "Bader_charge_e": -0.39}, "top_over_its_two_ends_eV": {"r²SCAN": [2.57, 1.22]}, "top_over_the_lowest_form_eV": {"r²SCAN": 2.57}}, {"hop": 2, "between_forms": ["D", "C"], "atoms_that_move_A": [["Si", 3.6], ["Mo", 2.14], ["Mo", 1.65]], "Si_at_the_top": {"height_A": 1.48, "neighbours_A": {"Mo": [2.32, 2.34, 2.37, 2.38, 2.52, 2.59, 2.75]}, "next_atom_beyond_those_A": 3.28, "Voronoi_volume_A3": 13.8, "Bader_charge_e": -0.39}, "top_over_its_two_ends_eV": {"r²SCAN": [1.97, 2.84]}, "top_over_the_lowest_form_eV": {"r²SCAN": 4.4}}], "lowest_route_along_[001]": {"hops_in_a_repeat": 5, "repeat_A": {"[001]": 3.15, "[1-50]": 0.0}, "highest_hop": 1, "migration_barrier_eV": {"r²SCAN": 2.57, "PBEsol": 2.41, "RPBE": 2.31}}, "lowest_route_along_[1-50]": {"hops_in_a_repeat": 4, "repeat_A": {"[001]": 1.57, "[1-50]": 8.03}, "highest_hop": 2, "migration_barrier_eV": {"r²SCAN": 4.4, "PBEsol": 4.25, "RPBE": 3.98}}}], "result": {"in the perfect crystal": {"carried_in_r²SCAN_by": "Si in place of Mo, with one Mo vacancy", "activation_energy_eV": {"r²SCAN": 4.24, "PBEsol": 4.07, "RPBE": 3.79}}, "along [001]": {"carried_in_r²SCAN_by": "Si as an interstitial, or on a site beside an interstitial Mo atom", "activation_energy_eV": {"r²SCAN": 2.57, "PBEsol": 2.45, "RPBE": 2.31}}, "along [1-50]": {"carried_in_r²SCAN_by": "Si as an interstitial, or on a site beside an interstitial Mo atom", "activation_energy_eV": {"r²SCAN": 4.4, "PBEsol": 4.28, "RPBE": 3.98}}, "segregation_energy_eV_negative_if_bound": {"r²SCAN": -1.05, "PBEsol": -0.92, "RPBE": -0.99}, "easiest_top_over_the_lowest_state_in_the_perfect_crystal_eV": {"r²SCAN": 1.52, "PBEsol": 1.53, "RPBE": 1.33}, "easiest_direction_less_the_perfect_crystal_eV": {"r²SCAN": -1.66, "PBEsol": -1.62, "RPBE": -1.47}, "agreement": "The methods agree on the sign. In r²SCAN, PBEsol and RPBE the activation energy is lower along the boundary. They span 0.19 eV, or 11% of the largest.", "with_the_segregation_energy_counted": {"about": "That difference plus the segregation energy is the change in the activation energy of the flux of Si, while it's dilute and in equilibrium with the perfect crystal. A strongly bound one soon fills its sites, and then gains less.", "easiest_direction_less_the_perfect_crystal_eV": {"r²SCAN": -2.72, "PBEsol": -2.54, "RPBE": -2.46}, "agreement": "The methods agree on the sign. In r²SCAN, PBEsol and RPBE that flux has a lower activation energy along the boundary. They span 0.26 eV, or 10% of the largest."}, "log10_rates": {"about": "The common logarithm of (kT/h) exp(−E/kT), per second, with that activation energy as E. The prefactor is assumed, and entropies and correlation are left out, so it may be off by a few powers of ten.", "at_100_C": {"easiest direction": {"r²SCAN": -21.8, "PBEsol": -20.2, "RPBE": -18.3, "spread": 3.5}, "perfect crystal": {"r²SCAN": -44.4, "PBEsol": -42.1, "RPBE": -38.3, "spread": 6.1}}, "at_400_C": {"easiest direction": {"r²SCAN": -6.1, "PBEsol": -5.2, "RPBE": -4.1, "spread": 2.0}, "perfect crystal": {"r²SCAN": -18.6, "PBEsol": -17.3, "RPBE": -15.2, "spread": 3.4}}}}, "structures": {"of": "Si as an interstitial, or on a site beside an interstitial Mo atom, at the boundary, relaxed in r²SCAN", "cell_A": [[4.7262, 8.0329, 0.0], [-4.7262, 8.0329, 0.0], [0.0, 0.0, 26.3832]], "boundary_at_z_A": 13.19, "symbols": "Mo Mo Mo Mo Mo Mo Mo Mo Mo Mo Mo Mo Mo Mo Mo Mo Mo Mo Mo Mo Mo Mo Mo Mo Mo Mo Mo Mo Mo Mo Mo Mo Mo Mo Mo Mo Mo Mo Mo Mo Mo Mo Mo Mo Mo Mo Mo Mo Mo Mo Mo Mo Mo Mo Mo Mo Mo Mo Mo Mo Mo Mo Mo Mo Mo Mo Mo Mo Mo Mo Mo Mo Mo Mo Mo Mo Mo Mo Mo Mo Mo Mo Mo Mo Mo Mo Mo Mo Mo Mo Mo Mo Mo Mo Mo Mo Mo Mo Mo Mo Mo Mo Mo Mo Mo Mo Mo Mo Mo Mo Mo Mo Mo Mo Mo Mo Mo Mo Mo Mo Mo Mo Mo Mo Mo Mo Si", "lowest_form_A": [[0.0, 6.82, 0.0], [1.58, 1.94, 0.0], [0.0, 3.78, 1.27], [0.0, 0.58, 1.61], [0.0, 0.58, 24.78], [0.0, 3.78, 25.11], [-1.58, 14.86, 0.0], [0.0, 9.97, 0.0], [-1.58, 11.81, 1.27], [-1.58, 8.61, 1.61], [-1.58, 8.61, 24.78], [-1.58, 11.81, 25.11], [1.58, 14.86, 0.0], [3.15, 9.97, 0.0], [1.58, 11.81, 1.27], [1.58, 8.61, 1.61], [1.58, 8.61, 24.78], [1.58, 11.81, 25.11], [1.58, 5.63, 2.18], [1.58, 2.46, 2.96], [0.0, 7.41, 3.44], [0.0, 4.35, 4.15], [0.0, 1.22, 4.71], [1.58, 6.18, 5.3], [1.58, 3.09, 5.96], [1.58, 0.0, 6.57], [0.0, 4.96, 7.17], [-0.0, 1.85, 7.79], [1.57, 6.81, 8.41], [1.58, 3.69, 8.96], [1.59, 0.62, 9.69], [-0.0, 5.59, 10.18], [-0.0, 2.4, 10.8], [1.57, 7.45, 11.56], [1.64, 4.32, 11.84], [1.65, 1.2, 13.18], [0.0, 6.06, 13.19], [1.64, 4.31, 14.54], [1.57, 7.45, 14.82], [0.0, 2.4, 15.59], [0.0, 5.59, 16.21], [1.59, 0.62, 16.69], [1.58, 3.69, 17.42], [1.58, 6.81, 17.97], [0.0, 1.85, 18.59], [0.0, 4.96, 19.21], [1.58, 0.0, 19.82], [1.58, 3.09, 20.43], [1.58, 6.18, 21.08], [0.0, 1.22, 21.67], [0.0, 4.35, 22.23], [0.0, 7.41, 22.95], [1.58, 2.46, 23.42], [1.58, 5.63, 24.21], [0.0, 13.66, 2.18], [0.0, 10.49, 2.97], [-1.58, 15.44, 3.44], [-1.57, 12.38, 4.15], [-1.57, 9.26, 4.72], [0.0, 14.22, 5.3], [0.0, 11.12, 5.97], [0.0, 8.04, 6.57], [-1.57, 12.99, 7.17], [-1.57, 9.88, 7.82], [0.0, 14.85, 8.41], [-0.0, 11.73, 8.99], [-0.0, 8.65, 9.71], [-1.56, 13.63, 10.18], [-1.56, 10.44, 10.94], [0.0, 15.51, 11.56], [-0.0, 12.29, 11.92], [0.0, 9.24, 13.19], [-1.56, 14.14, 13.19], [0.0, 12.29, 14.46], [0.0, 15.51, 14.82], [-1.56, 10.44, 15.44], [-1.56, 13.63, 16.2], [0.0, 8.65, 16.67], [0.0, 11.72, 17.39], [0.0, 14.85, 17.98], [-1.57, 9.88, 18.56], [-1.57, 12.99, 19.21], [0.0, 8.04, 19.82], [0.0, 11.12, 20.42], [0.0, 14.22, 21.08], [-1.57, 9.26, 21.66], [-1.57, 12.38, 22.23], [-1.57, 15.44, 22.95], [0.0, 10.49, 23.42], [0.0, 13.66, 24.21], [3.15, 13.66, 2.18], [3.15, 10.49, 2.96], [1.58, 15.44, 3.44], [1.58, 12.38, 4.15], [1.58, 9.26, 4.72], [3.15, 14.22, 5.3], [3.15, 11.12, 5.96], [3.15, 8.04, 6.57], [1.57, 12.99, 7.17], [1.57, 9.88, 7.82], [3.15, 14.84, 8.41], [3.14, 11.72, 8.96], [3.14, 8.65, 9.69], [1.56, 13.63, 10.18], [1.56, 10.44, 10.94], [3.16, 15.48, 11.56], [3.09, 12.35, 11.84], [3.08, 9.23, 13.19], [1.56, 14.14, 13.19], [3.09, 12.35, 14.54], [3.16, 15.48, 14.82], [1.56, 10.44, 15.44], [1.56, 13.63, 16.2], [3.14, 8.65, 16.69], [3.15, 11.72, 17.42], [3.15, 14.85, 17.97], [1.57, 9.89, 18.56], [1.58, 12.99, 19.21], [3.15, 8.04, 19.82], [3.15, 11.12, 20.43], [3.15, 14.22, 21.08], [1.58, 9.26, 21.66], [1.58, 12.38, 22.23], [1.58, 15.44, 22.95], [3.15, 10.49, 23.42], [3.15, 13.66, 24.21], [0.0, 3.05, 13.19]], "top_of_the_easiest_route_A": [[0.0, 6.82, 0.0], [1.58, 1.94, 0.0], [0.0, 3.78, 1.27], [0.0, 0.58, 1.61], [0.0, 0.58, 24.78], [0.0, 3.78, 25.11], [-1.58, 14.86, 0.0], [0.0, 9.97, 0.0], [-1.58, 11.81, 1.27], [-1.58, 8.61, 1.61], [-1.58, 8.61, 24.78], [-1.58, 11.81, 25.11], [1.58, 14.86, 0.0], [3.15, 9.97, 0.0], [1.58, 11.81, 1.27], [1.58, 8.61, 1.61], [1.58, 8.61, 24.78], [1.58, 11.81, 25.11], [1.57, 5.62, 2.17], [1.57, 2.45, 2.97], [-0.0, 7.39, 3.43], [-0.0, 4.33, 4.16], [-0.0, 1.2, 4.71], [1.57, 6.15, 5.3], [1.56, 3.07, 5.98], [1.57, -0.03, 6.54], [-0.0, 4.91, 7.2], [-0.01, 1.81, 7.78], [1.57, 6.75, 8.43], [1.56, 3.66, 9.05], [1.56, 0.55, 9.62], [-0.04, 5.52, 10.27], [-0.03, 2.31, 10.82], [1.57, 7.46, 11.55], [2.82, 3.24, 12.8], [1.43, 1.2, 13.48], [-0.06, 6.26, 13.2], [1.56, 4.47, 14.58], [1.59, 7.55, 14.82], [0.02, 2.47, 15.47], [0.0, 5.66, 16.23], [1.58, 0.68, 16.71], [1.59, 3.74, 17.43], [1.59, 6.87, 17.98], [0.01, 1.9, 18.57], [0.0, 4.99, 19.22], [1.58, 0.04, 19.83], [1.58, 3.12, 20.43], [1.58, 6.21, 21.09], [0.0, 1.25, 21.67], [0.0, 4.37, 22.24], [0.0, 7.42, 22.95], [1.58, 2.47, 23.42], [1.58, 5.64, 24.21], [-0.0, 13.66, 2.18], [-0.0, 10.48, 2.96], [-1.58, 15.42, 3.43], [-1.58, 12.36, 4.16], [-1.58, 9.23, 4.7], [-0.01, 14.19, 5.31], [-0.01, 11.09, 5.95], [-0.0, 7.99, 6.55], [-1.6, 12.95, 7.19], [-1.58, 9.84, 7.75], [-0.03, 14.8, 8.41], [0.0, 11.7, 8.95], [0.02, 8.56, 9.62], [-1.63, 13.56, 10.24], [-1.49, 10.28, 10.68], [-0.02, 15.5, 11.57], [0.08, 12.36, 11.8], [0.01, 9.36, 13.36], [-1.6, 14.21, 13.18], [0.05, 12.38, 14.48], [-0.02, 15.52, 14.84], [-1.55, 10.51, 15.54], [-1.54, 13.68, 16.22], [0.02, 8.72, 16.69], [0.02, 11.78, 17.41], [0.01, 14.89, 17.98], [-1.57, 9.93, 18.59], [-1.57, 13.03, 19.22], [0.01, 8.07, 19.82], [0.01, 11.16, 20.43], [0.01, 14.24, 21.09], [-1.57, 9.28, 21.67], [-1.57, 12.4, 22.23], [-1.57, 15.46, 22.95], [0.0, 10.5, 23.42], [0.0, 13.67, 24.21], [3.15, 13.66, 2.18], [3.15, 10.48, 2.96], [1.57, 15.43, 3.42], [1.57, 12.36, 4.15], [1.57, 9.23, 4.71], [3.14, 14.18, 5.3], [3.14, 11.09, 5.97], [3.14, 8.0, 6.56], [1.57, 12.95, 7.16], [1.57, 9.85, 7.79], [3.15, 14.79, 8.4], [3.14, 11.68, 9.0], [3.14, 8.6, 9.67], [1.56, 13.62, 10.15], [1.55, 10.34, 10.87], [3.11, 15.5, 11.52], [2.88, 12.23, 11.93], [3.13, 9.39, 13.24], [1.56, 14.21, 13.2], [3.24, 12.37, 14.47], [3.14, 15.57, 14.86], [1.6, 10.53, 15.43], [1.6, 13.66, 16.19], [3.16, 8.71, 16.69], [3.16, 11.78, 17.4], [3.16, 14.9, 17.98], [1.58, 9.93, 18.56], [1.59, 13.02, 19.21], [3.16, 8.07, 19.82], [3.16, 11.16, 20.42], [3.16, 14.24, 21.08], [1.58, 9.28, 21.67], [1.58, 12.4, 22.23], [1.58, 15.46, 22.95], [3.15, 10.51, 23.42], [3.15, 13.67, 24.2], [0.56, 4.03, 12.38]]}, "notes_on_the_results": {"doubts": ["For Si in place of Mo, with one Mo vacancy, at the boundary: in this narrow cell it can travel through its periodic image, by a closed row of displaced atoms or by leaving a part of itself behind, which is no lone defect's route. Such forms, and the hops whose proposed paths do so, were set aside. ", "For Si in place of Mo, with one Mo vacancy, at the boundary: at its highest point along [1-50] the two sides have sheared by 0.4 Å, which one defect couldn't do to a wide boundary, so that barrier may depend on the cell's width.", "For Si as an interstitial, or on a site beside an interstitial Mo atom, at the boundary: its highest hop along [1-50] moves 3 atoms at once, by 7.4 Å in all, in a cell only 9.3 Å wide, so its barrier may depend on that width."]}, "run_times": ["search for forms and paths on the learned potential PET-MAD, 30 runs (125 to 129 atoms): 3 to 3,195 s each on 8 vCPUs (AMD EPYC, Intel Xeon).", "search for forms and paths on the learned potential PET-MAD, 3 runs (125 to 127 atoms): 1,026 to 3,306 s each on 16 vCPUs (AMD EPYC).", "force constants on the learned potential PET-MAD, from which DFT's optimiser starts, 21 runs (125 to 127 atoms): 30 to 171 s each on 8 vCPUs (AMD EPYC, Intel Xeon).", "r²SCAN relaxations of forms, paths and saddles in the DFT code, 26 runs (125 to 127 atoms): 15 to 179 s each on one H100.", "r²SCAN single point, with a search for lower electronic states, in the DFT code, 24 runs (125 to 128 atoms): 33 to 74 s each on one H100.", "PBEsol stresses of the perfect crystal, for its lattice, in the DFT code (1 atoms): 5 s on 16 vCPUs (AMD EPYC).", "PBEsol single point, with a search for lower electronic states, in the DFT code, 11 runs (125 to 128 atoms): 21 to 36 s each on one H100.", "RPBE stresses of the perfect crystal, for its lattice, in the DFT code (1 atoms): 4 s on 16 vCPUs (AMD EPYC).", "RPBE single point, with a search for lower electronic states, in the DFT code, 11 runs (125 to 128 atoms): 15 to 37 s each on one H100.", "r²SCAN single point, with a search for lower electronic states, in the DFT code (126 atoms): 46 s on one H200.", "PBEsol single point, with a search for lower electronic states, in the DFT code (126 atoms): 20 s on one H200.", "RPBE single point, with a search for lower electronic states, in the DFT code (126 atoms): 19 s on one H200.", "r²SCAN relaxations of forms, paths and saddles in the DFT code, 5 runs (127 to 128 atoms): 366 to 999 s each on 8 vCPUs (AMD EPYC, Intel Xeon).", "r²SCAN single point, with a search for lower electronic states, in the DFT code (128 atoms): 265 s on 16 vCPUs (AMD EPYC).", "PBEsol single point, with a search for lower electronic states, in the DFT code (128 atoms): 143 s on 16 vCPUs (AMD EPYC).", "RPBE single point, with a search for lower electronic states, in the DFT code (128 atoms): 108 s on 16 vCPUs (AMD EPYC)."]}